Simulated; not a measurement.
{"formula": "SrZn2Al6", "space_group": "P4/mmm", "property": "optical response and colour of a metal", "method": {"name": "r²SCAN", "program": "dft", "known_error": "In our tests on 21 metals, its reflectance near 633 nm missed the measured one by 4 percentage points in the median, but by 19 to 28 in copper, TiN and AuAl₂, and in an earlier test by 38 in VN."}, "notes": ["The spectrum is that of independent particles, without local fields or spin–orbit coupling. The free electrons' damping isn't calculated, but taken as 0.1 eV. The transitions between bands are smeared by 0.1 eV, and their lifetimes, which would smooth peaks and dips, are left out.", "A reflectance is a flat surface's at normal incidence, and the colour is that of its mirror reflection in daylight. They and ε are means over polarisations. The film is free-standing and has that mean ε, and the sunlight is AM1.5G. The sphere is far smaller than the wavelength, and a value for a range is a mean over photon energy.", "The lowest plasmon is taken as the first energy at which ε₁ rises through zero with an ε₂ under 2, or under 5 if that zero is sharp. The strongest peak of energy loss can lie far higher. Over 8 eV ε₁ often grazes zero, so the plasmon can be many eV wide, and another zero could have counted. Its energy hasn't been tested against measurement."], "structure": {"cell": {"a": 4.108, "c": 9.833}, "sites": [["Sr", "1a", 0, 0, 0], ["Zn", "2h", 0.5, 0.5, 0.1325], ["Al", "1b", 0, 0, 0.5], ["Al", "1d", 0.5, 0.5, 0.5], ["Al", "4i", 0, 0.5, 0.2992]], "relaxed_in": "r²SCAN", "starting_structure": "a calculated one from the Alexandria database"}, "values": {"unscreened_plasma_energy_of_free_electrons_eV": 6.68, "least_unscreened_plasma_energy_over_polarisations_eV": 4.41, "polarisation_of_plasmon_and_onset": "across c", "lowest_plasmon_eV": 13.71, "interband_onset_eV": null, "reflectance_percent": {"450 nm": 77, "550 nm": 78, "633 nm": 76, "650 nm": 75}, "permittivity_at_633_nm": {"ε1": -20, "ε2": 43}, "interband_ε2": {"0.5 eV": 76, "0.75 eV": 56, "1 eV": 43, "1.25 eV": 36, "1.5 eV": 48, "2 eV": 42, "3 eV": 15, "5 eV": 2.0}, "plasmonic_quality_−ε1/ε2_at_633_nm": 0.48, "colour_CIELAB": {"L*": 91, "a*": -1, "b*": 0, "C*": 1}, "sunlight_absorbed_by_an_opaque_piece_percent": 23, "daylight_through_a_10_nm_film_percent": 9, "width_of_hyperbolic_range_eV": 0.0, "absorption_of_a_small_sphere_in_water_um2_per_um3": {"400 to 700 nm": 6.3, "700 to 1350 nm": 2.4}, "mean_interband_ε2_from_800_to_2500_nm": 48}, "ground_state": {"method": "r²SCAN", "program": "dft", "energy_above_hull_meV_per_atom": 63, "magnetic_order": "none"}, "notes_on_the_results": {"notes": ["The free electrons' plasma energy is 6.68 eV (7.6 across c and 4.4 along c). The plasmon is given for light polarised across c, where the crystal conducts best. With the transitions between bands, the lowest plasmon lies at 13.71 eV, where that polarisation's ε₁ rises through zero and ε₂, with the free electrons' part, is 0.22.", "Up to 8 eV, the mean ε₂ of the transitions between bands has a local peak of 50 at 1.6 eV. For light polarised across c, the ε₂ of the transitions between bands is already over 1 at 0.3 eV, the lowest energy that is looked at, so no onset is given. A clear window, in which it stays under 1 just above the plasmon, is looked for only where the plasmon lies under 5 eV.", "At 633 nm, depending on the polarisation, it reflects 77% across c and 72% along c, a contrast of 6 points by the unrounded values.", "The absorption of a small sphere of it in water has no strong, clear peak between 0.5 and 5 eV, but rises to 70 μm² per μm³ by 5 eV. The sphere's plasmon needs ε₁ near −3.5 and a small ε₂.", "From 0.79 eV to 1.86 eV, ε₁ is negative for one polarisation and positive for another. But to count as hyperbolic it has to be larger in size than ε₂ in both, and no such range is 0.05 eV wide. Within that stretch it comes nearest at 1.40 eV, where ε is −18 + 41i across c and 21 + 49i along c."]}, "run_times": {"this_property": ["r²SCAN single point with independent-particle optics (9 atoms, 384 k-points, 192-point k-mesh for the optics, 84 bands, k·p interpolation between the k-points): 62 s on 4 vCPUs (AMD EPYC)."]}}